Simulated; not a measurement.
{"formula": "BaMg6", "space_group": "Pnma", "property": "electric field gradients and quadrupole couplings", "method": {"name": "r²SCAN", "program": "dft", "known_error": "In our tests on 74 crystals, 83 quadrupole couplings of various elements lay typically 10% from the measured ones, and within 25% four times in five, though small ones can be far off."}, "notes": ["The gradients are for atoms at rest. Vzz is the tensor's principal value of largest size. A coupling is the size of eQVzz/h, for the isotope's tabulated quadrupole moment Q (Stone, IAEA, INDC(NDS)-0833, 2021). A site's number counts its element's sites in the structure's order."], "caution": "Some of these results are doubtful; see the notes after them.", "values": {"sites": {"Ba": {"Vzz_1e21_V_per_m2": 3.04, "asymmetry": 0.96, "isotope": "137Ba", "quadrupole_coupling_size_MHz": 17.4, "highest_NQR_line_MHz": 9.92}, "Mg1": {"Vzz_1e21_V_per_m2": -0.93, "asymmetry": 0.57, "Vzz_axis": "along c", "isotope": "25Mg", "quadrupole_coupling_size_MHz": 4.46, "highest_NQR_line_MHz": 1.27}, "Mg2": {"Vzz_1e21_V_per_m2": -0.55, "asymmetry": 0.5, "Vzz_axis": "at 33° to its shortest bond (to Mg)", "isotope": "25Mg", "quadrupole_coupling_size_MHz": 2.66, "highest_NQR_line_MHz": 0.764}, "Mg3": {"Vzz_1e21_V_per_m2": -0.22, "asymmetry": 0.38, "Vzz_axis": "along c", "isotope": "25Mg", "quadrupole_coupling_size_MHz": 1.04, "highest_NQR_line_MHz": 0.305}, "Mg4": {"Vzz_1e21_V_per_m2": -1.13, "asymmetry": 0.79, "Vzz_axis": "towards a neighbouring Mg", "isotope": "25Mg", "quadrupole_coupling_size_MHz": 5.44, "highest_NQR_line_MHz": 1.49}, "Mg5": {"Vzz_1e21_V_per_m2": 0.28, "asymmetry": 0.65, "Vzz_axis": "at 88° to its shortest bond (to Mg)", "isotope": "25Mg", "quadrupole_coupling_size_MHz": 1.36, "highest_NQR_line_MHz": 0.381}}}, "structure": {"cell": {"a": 10.032, "b": 6.082, "c": 12.764}, "sites": [["Ba", "4c", 0.2422, 0.25, 0.06], ["Mg", "4c", 0.0867, 0.25, 0.5184], ["Mg", "4c", 0.1868, 0.25, 0.7507], ["Mg", "4c", 0.3586, 0.25, 0.3559], ["Mg", "4c", 0.4435, 0.25, 0.5935], ["Mg", "8d", 0.0662, 0.0069, 0.3092]], "relaxed_in": "r²SCAN", "starting_structure": "a calculated one from the Alexandria database"}, "ground_state": {"method": "r²SCAN", "program": "dft", "energy_above_hull_meV_per_atom": 28, "magnetic_order": "none"}, "notes_on_the_results": {"notes": ["At Mg2, a coarser mesh of k-points changes the gradient by 13%.", "At Mg3, a coarser mesh of k-points changes the gradient by 10%.", "At Mg5, a coarser mesh of k-points changes the gradient by 7%.", "At Ba, a coarser mesh of k-points may change the gradient by up to a quarter, or by 0.04 × 10²¹ V/m² where it is small.", "Where the asymmetry is near 1, Vzz's sign and axis say little."]}, "run_times": {"this_property": ["r²SCAN single point with electric field gradients, 2 runs (28 atoms): 24 s (72 k-points) and 46 s (144 k-points) on 16 vCPUs (Intel Xeon)."]}}